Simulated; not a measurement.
{"formula": "C14H10N4O6Zn", "space_group": "P-1", "property": "band gap", "method": {"name": "HSE06, without phonons or spin–orbit coupling, but for the values that name the coupling", "program": "dft", "known_error": "In our tests on crystals of molecules or rare-gas atoms, HSE06's gap was 2 to 4.6 eV narrower than our G₀W₀'s and 3.8 narrower than one measured band gap, though 0.3 above one edge of absorption."}, "notes": ["Coordinates of k are in the reciprocal axes of the conventional cell."], "structure": {"cell": {"a": 4.945, "b": 6.396, "c": 12.417, "alpha": 91.75, "beta": 100.16, "gamma": 112.21}, "sites": [["Zn", "1a", 0, 0, 0], ["C", "2i", 0.0089, 0.7878, 0.2039], ["C", "2i", 0.035, 0.2814, 0.6935], ["C", "2i", 0.1592, 0.6865, 0.1337], ["C", "2i", 0.1608, 0.1753, 0.6305], ["C", "2i", 0.1826, 0.9391, 0.7773], ["C", "2i", 0.2286, 0.9965, 0.6722], ["C", "2i", 0.3422, 0.8672, 0.6119], ["O", "2i", 0.1803, 0.7571, 0.0397], ["O", "2i", 0.257, 0.5475, 0.1738], ["O", "2i", 0.4124, 0.2612, 0.0703], ["N", "2i", 0.071, 0.0479, 0.8377], ["N", "2i", 0.4289, 0.7545, 0.5651], ["H", "2i", 0.0329, 0.585, 0.3361], ["H", "2i", 0.2083, 0.2291, 0.5517], ["H", "2i", 0.2435, 0.807, 0.8132], ["H", "2i", 0.3852, 0.3952, 0.1008], ["H", "2i", 0.4302, 0.7013, 0.9728]], "relaxed_in": "r²SCAN+rVV10", "starting_structure": "a measured one from the Crystallography Open Database"}, "values": {"band_gap_eV": 4.04, "gap_type": "indirect, but nearly direct", "valence_top_at": "zone-boundary point k = (0.5, 0, 0)", "conduction_bottom_at": "zone-boundary point k = (−0.5, 0.5, 0.5)", "least_direct_gap_eV": 4.07, "least_direct_gap_at": "zone-boundary point k = (−0.5, 0.5, 0.5)", "band_gap_with_spin_orbit_eV": 4.04}, "ground_state": {"method": "r²SCAN+rVV10", "program": "dft", "energy_above_hull_meV_per_atom": 226, "band_gap_eV": 2.73, "magnetic_order": "none"}, "notes_on_the_results": {"notes": ["Spin–orbit coupling doesn't change the gap in r²SCAN on this structure, and so is taken not to change HSE06's.", "The remaining notes are on the crystal's structure and ground state.", "Its volume ends 6% smaller than in the measured structure from which it began. The calculation leaves out thermal and zero-point expansion."]}, "run_times": {"this_property": ["HSE06 single point with band energies (35 atoms, 30 k-points, bands at 6 k-points): 27 s on 16 vCPUs (AMD EPYC).", "r²SCAN single point, 2 runs (35 atoms): 7 s (30 k-points) and 19 s (140 k-points) on 16 vCPUs (AMD EPYC).", "r²SCAN single point with band energies, 3 runs (35 atoms, 30 k-points): from 8 s (bands at 53 k-points) to 17 s (bands at 128 k-points) on 16 vCPUs (AMD EPYC), summing to 34 s.", "r²SCAN+SOC single point with band energies (35 atoms, 30 k-points, with a search for the band edges over many further k-points): 22 s on 16 vCPUs (AMD EPYC).", "Together these used 29 vCPU-minutes.", "Of these, the runs added for a study of the band edges with spin–orbit coupling (methods run: r²SCAN, r²SCAN+SOC) used 22 vCPU-minutes.", "A calculation may also rest on runs that weren't added for it."]}}